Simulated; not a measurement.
{"formula": "BaRh2B2N", "space_group": "I4/mmm", "property": "optical response and colour of a metal", "method": {"name": "r²SCAN", "program": "dft", "known_error": "In our tests on 21 metals, its reflectance near 633 nm missed the measured one by 4 percentage points in the median, but by 19 to 28 in copper, TiN and AuAl₂, and in an earlier test by 38 in VN."}, "notes": ["The spectrum is that of independent particles, without local fields or spin–orbit coupling. The free electrons' damping isn't calculated, but taken as 0.1 eV. The transitions between bands are smeared by 0.1 eV, and their lifetimes, which would smooth peaks and dips, are left out.", "A reflectance is a flat surface's at normal incidence, and the colour is that of its mirror reflection in daylight. They and ε are means over polarisations. The film is free-standing and has that mean ε, and the sunlight is AM1.5G. The sphere is far smaller than the wavelength, and a value for a range is a mean over photon energy. The dip is the lowest clear local minimum from 390 to 750 nm, and its place is only rough.", "The lowest plasmon is taken as the first energy at which ε₁ rises through zero with an ε₂ under 2, or under 5 if that zero is sharp. The strongest peak of energy loss can lie far higher. Over 8 eV ε₁ often grazes zero, so the plasmon can be many eV wide, and another zero could have counted. Its energy hasn't been tested against measurement."], "structure": {"cell": {"a": 3.965, "c": 10.138}, "sites": [["Ba", "2a", 0, 0, 0], ["Rh", "4d", 0, 0.5, 0.25], ["B", "4e", 0, 0, 0.3588], ["N", "2b", 0, 0, 0.5]], "relaxed_in": "r²SCAN", "starting_structure": "a calculated one, made by putting other elements into a structure from the Materials Project or the Crystallography Open Database and relaxing it with the learned potential PET-OMat"}, "values": {"unscreened_plasma_energy_of_free_electrons_eV": 4.52, "least_unscreened_plasma_energy_over_polarisations_eV": 1.74, "polarisation_of_plasmon_and_onset": "across c", "lowest_plasmon_eV": 13.41, "interband_onset_eV": null, "reflectance_percent": {"450 nm": 48, "550 nm": 44, "633 nm": 40, "650 nm": 40}, "permittivity_at_633_nm": {"ε1": 7.0, "ε2": 13}, "dip_in_reflectance": {"wavelength_nm": 650, "reflectance_percent": 40}, "interband_ε2": {"0.5 eV": 7.4, "0.75 eV": 11, "1 eV": 12, "1.25 eV": 11, "1.5 eV": 12, "2 eV": 13, "3 eV": 15, "5 eV": 5.6}, "colour_CIELAB": {"L*": 72, "a*": -2, "b*": -5, "C*": 6}, "sunlight_absorbed_by_an_opaque_piece_percent": 49, "daylight_through_a_10_nm_film_percent": 31, "width_of_hyperbolic_range_eV": 0.78, "absorption_of_a_small_sphere_in_water_um2_per_um3": {"400 to 700 nm": 16, "700 to 1350 nm": 8.8}, "mean_interband_ε2_from_800_to_2500_nm": 11}, "ground_state": {"method": "r²SCAN", "program": "dft", "energy_above_hull_meV_per_atom": 32, "magnetic_order": "none"}, "notes_on_the_results": {"notes": ["The free electrons' plasma energy is 4.52 eV (5.4 across c and 1.7 along c). The plasmon is given for light polarised across c, where the crystal conducts best. That polarisation's ε₁ first rises through zero at 1.64 eV, but with an ε₂ of 9.5 that is too damped to count as a plasmon. The lowest zero that is sharp, or has little loss, is the plasmon at 13.41 eV.", "Up to 8 eV, the mean ε₂ of the transitions between bands has a local peak of 16 at 2.8 eV. For light polarised across c, the ε₂ of the transitions between bands is already over 1 at 0.3 eV, the lowest energy that is looked at, so no onset is given. A clear window, in which it stays under 1 just above the plasmon, is looked for only where the plasmon lies under 5 eV.", "At 633 nm, by axis, ε is 4.0 + 10i across c and 13 + 19i along c. Depending on the polarisation, it reflects 37% across c and 48% along c, a contrast of 11 points.", "The absorption of a small sphere of it in water has no strong, clear peak between 0.5 and 5 eV, but rises to 74 μm² per μm³ by 5 eV. The sphere's plasmon needs ε₁ near −3.5 and a small ε₂.", "From 0.36 eV to 1.14 eV the crystal is hyperbolic: ε₁ is negative for one polarisation and positive for another, and in both larger in size than ε₂. The loss matters least at 0.52 eV, where ε is −87 + 29i across c and 22 + 5.7i along c. Its lower end is set by the positive ε₁, and just beyond it ε is 5.5 + 6.7i along c. Its upper end is set by the negative ε₁, and just beyond it ε is −11 + 11i across c."]}, "run_times": {"this_property": ["r²SCAN single point with independent-particle optics (6 atoms, 864 k-points, 70 bands, k·p interpolation between the k-points): 30 s on 4 vCPUs (AMD EPYC)."]}}